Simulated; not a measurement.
{"formula": "Sm3Os", "space_group": "Pnma", "property": "relaxed structure and formation energy", "method": {"name": "r²SCAN", "program": "our DFT code", "known_error": "On compounds of trivalent lanthanides with 4f in the core in our tests, it missed measured volumes by 1.5% and five formation enthalpies by 0.1 eV per atom on average. Its competing phases and elements may have used one too. Put on one zero, their energies agreed within 0.13 meV per atom in nine of ten, but about one magnetic run in fifty ended in another state."}, "notes": ["A learned potential took the relaxation's first steps, and DFT finished it. No distortion of lower symmetry was looked for, except any that an order of spins or orbitals brings, so the crystal may be unstable against one.", "The values with spin–orbit coupling rest on a further run, with no atom moved. All the others leave it out. In our tests on six compounds, our DFT code and VASP differed by 0.01 eV per atom on average in the coupling's effect on the formation energy. The coupling's change in the states at the Fermi level is from a coarse mesh of k-points, which in our tests left it up to 0.06 per eV per atom off.", "The hull is built from a list of measured and predicted phases of these elements, in the same method. Most of those were relaxed by a learned potential and then loosely by DFT, which in a few left the potential's cell as it was.", "The states at the Fermi level are averaged over about 0.1 eV.", "A label such as Sm1 counts that element's sites, in the structure's order.", "Our list of phases has no other structure of this formula, so none was compared.", "Sm is calculated as trivalent, with its 4f electrons held in the core, so their moment and levels are left out. Its PAW file is pslibrary's, regenerated with an added f projector that was set by agreement with VASP.", "Its values with spin–orbit coupling are our DFT code's without it, plus the changes that VASP finds in r²SCAN, since our DFT code can't add it with our PAW files that hold 4f electrons in the core."], "values": {"formation_energy_eV_per_atom": -0.18, "energy_above_hull_meV_per_atom": 0, "band_gap_eV": 0.0, "states_at_fermi_level_per_eV_per_atom": null, "unenhanced_sommerfeld_coefficient_mJ_per_K2_per_mol_of_atoms": null, "density_g_per_cm3": 9.42, "volume_Å3_per_atom": 28.26, "magnetic_order_without_4f_moments": null, "formation_energy_with_spin_orbit_eV_per_atom": -0.194, "band_gap_with_spin_orbit_eV": 0.0, "states_at_fermi_level_with_spin_orbit_per_eV_per_atom": null, "dimensions_of_bonding": 3, "is_polar": false, "nearest_neighbours_Å": {"Sm–Os": 2.78}, "neighbours": {"Sm1": "2 Os at 2.78 and 2.88 Å (138° apart) and 8 Sm (4 at 3.60, 2 at 3.62 and 2 at 3.82 Å)", "Sm2": "3 Os (1 at 2.87, 1 at 3.01 and 1 at 3.29 Å) and 10 Sm at 3.45 to 3.85 Å", "Os": "8 Sm at 2.78 to 3.29 Å"}, "lowest_mixture_of_other_formulas": [{"formula": "Sm5Os2", "space_group": "C2/c", "share_of_atoms": 0.875, "formation_energy_eV_per_atom": -0.196, "structure_is_by_analogy": true}, {"formula": "Sm", "share_of_atoms": 0.125}], "energy_above_that_mixture_meV_per_atom": -9}, "structure": {"cell": {"a": 7.435, "b": 9.354, "c": 6.502}, "sites": [["Sm", "4c", 0.0456, 0.25, 0.1345], ["Sm", "8d", 0.1735, 0.0657, 0.6718], ["Os", "4c", 0.3875, 0.25, 0.9611]], "relaxed_in": "r²SCAN", "before_relaxation": {"source": "a calculated one from the Materials Project", "space_group": "Pnma", "cell": {"a": 7.434, "b": 9.351, "c": 6.511}, "sites": [["Sm", "4c", 0.0447, 0.25, 0.1335], ["Sm", "8d", 0.1732, 0.0655, 0.6719], ["Os", "4c", 0.3874, 0.25, 0.9615]]}}, "notes_on_the_results": {"notes": ["The formation energy is relative to rhombohedral Sm (with weak antiferromagnetic 5d moments in r²SCAN; another order or stacking of that metal may lie slightly lower) and hcp Os.", "The relaxed crystal is itself among the listed phases, one from the Materials Project, and the Materials Project or the COD lists a sample in its space group.", "Formation energies here have false steps from one lanthanide to the next. The energy above the hull mostly cancels these steps. These calculations overstate the lanthanides' contraction. In our r²SCAN tests against measured cells, insulators' volumes were typically 2% too large with Pr or Nd and 1 to 2% too small with Dy to Tm, against 0.5% too large with Y, La or Lu.", "No lower state came from starting with parallel or opposed spins.", "Its lanthanide's own metal may have a lower magnetic order or stacking than we have counted, which could raise the energy above the hull slightly.", "In r²SCAN the crystal came out without moments, but a metal with much Sm can have a lower state with weak 5d moments, as the element has. Its formation energy, and any height above the hull, would then be slightly too high."]}, "run_times": {"relaxation_and_ground_state": ["Our DFT code, r²SCAN single point, 2 runs (16 atoms): 21 s (72 k-points, light settings) and 46 s (24 k-points, spin-polarised) on 4 vCPUs (AMD EPYC).", "Our DFT code, r²SCAN single point, 10 runs (16 atoms): from 13 s to 43 s (both of those: 72 k-points, spin-polarised, light settings) on 16 vCPUs (AMD EPYC), summing to 4.1 min.", "Our DFT code, r²SCAN relaxation (16 atoms, 96 k-points, 6 steps): 24 s on 16 vCPUs (AMD EPYC).", "Our DFT code, r²SCAN single point with band energies (16 atoms, 96 k-points, bands at 110 k-points): 22 s on 16 vCPUs (AMD EPYC)."]}}